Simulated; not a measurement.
{"formula": "BaCa4Cu2N4", "space_group": "P4/ncc", "property": "band gap under pressure", "method": {"name": "r²SCAN, from cells of slightly less and more volume with the shape and atoms relaxed, at 0 K", "program": "dft", "known_error": "In our tests of r²SCAN on nine mostly stiff crystals without moments, the gap's dE/d ln V was on average 1.0 eV from the measured one and its dE/dP 7 meV per GPa, though a soft crystal's error per GPa can be many times that."}, "caution": "Some of these results are doubtful; see the notes after them.", "structure": {"origin_choice": 2, "cell": {"a": 8.228, "c": 12.42}, "sites": [["Ba", "4c", 0.25, 0.25, 0.1555], ["Ca", "16g", 0.0839, 0.6306, 0.0877], ["Cu", "8f", 0.097, 0.903, 0.25], ["N", "16g", 0.0693, 0.6245, 0.8963]], "relaxed_in": "r²SCAN", "starting_structure": "a measured one from the Crystallography Open Database"}, "values": {"gap_slope_with_pressure_meV_per_GPa": -9.0, "gap_slope_with_log_volume_eV": 0.63, "least_direct_gap_slope_with_log_volume_eV": 0.55, "hydrostatic_bulk_modulus_GPa": 69.5}, "ground_state": {"method": "r²SCAN", "program": "dft", "energy_above_hull_meV_per_atom": 0, "band_gap_eV": 0.44, "magnetic_order": "none"}, "notes_on_the_results": {"notes": ["With 2% less and more volume (steps of 0.02 in ln V), and the shape and atoms relaxed, the pressure changes by +1.44 and −1.34 GPa, which is a bulk modulus of 69.5 GPa. Each 1% of volume changes a by 0.38% and c by 0.24%.", "The r²SCAN gap changes by −14 meV when squeezed and by +11 meV when stretched, so dE/d ln V is 0.63 eV and dE/dP is −9.0 meV per GPa.", "The least direct gap changes by −12 meV when squeezed and by +10 meV when stretched, so its dE/d ln V is 0.55 eV and its dE/dP is −7.9 meV per GPa.", "A slope of under 1 eV in the volume is within the method's error, so even its sign is unsure.", "The remaining notes are on the crystal's structure and ground state.", "In r²SCAN, a gap as narrow as this crystal's is often half the real one, or less."]}, "run_times": {"this_property": ["r²SCAN relaxation in a fixed cell, 5 runs (44 atoms, 75 k-points): from 28 s (2 steps) to 41 s (4 steps) on 16 vCPUs (AMD EPYC), summing to 2.7 min.", "r²SCAN single point with band energies, 3 runs (44 atoms, 36 k-points, bands at 23 k-points): 28 to 30 s each on 16 vCPUs (AMD EPYC), summing to 87 s.", "Together these used 66 vCPU-minutes."]}}